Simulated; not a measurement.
{"molecule": "SnMe3(OH)", "what": "The cross section and rate for the ionisation of hydroxotrimethyltin by electrons, with its polarisability, in the gas", "formula": "C3H10OSn", "ligands": {"Me": "methyl", "OH": "hydroxo"}, "about": "Each species is calculated as one molecule in vacuum, in its lowest form found. Molecules are chosen to fill series, and some have never been made.", "series": ["The ions of MMe3(OH), in the gas", "The ions of Sn(OH)X3, in the gas", "The ions of SnMe3X, in the gas", "The ions of SnMeₙ(OH), in the gas", "The ions of SnMe₄₋ₙ(OH)ₙ, in the gas"], "method": {"structure": "The lowest form found of the neutral, a singlet, from starts that the learned potential OrbMol-v2 proposed. It was relaxed in ωB97X-D3(BJ), in PySCF.", "cross_section": "The binary-encounter-Bethe (BEB) model of Kim and Rudd (Phys. Rev. A 50, 3954), a formula with no fitted constant, on the binding and kinetic energies of Hartree–Fock orbitals from PySCF 2.15.1. Those are in def2-TZVP. The level with the largest share (89%) of the orbital that ωB97X-D3(BJ)'s ion lacks is moved to ωB97M-V's vertical ionisation energy, as is any that lies above that, and the others keep Hartree–Fock's energies, which are often too deep. The rates depend strongly on those levels, so they're rougher than the peak. It's the total over all the ions that a collision gives, but leaves out excitation followed by autoionisation. Orbitals of like energies are listed together. Atoms beyond Ne have that basis uncontracted, and SBKJC core potentials, after Huo and Kim (Chem. Phys. Lett. 319, 576). Ionisation from those cores is left out.", "on_G₀W₀'s_levels": "The same sum, on ωB97X-D3(BJ)'s orbitals in that basis, with their binding energies from PySCF's G₀W₀ (density-fitted, by analytic continuation), and with no level moved. Each estimates a band of the photoelectron spectrum, without spin–orbit coupling, though beyond about 20 eV a real band often breaks up into satellites. Levels that DFT puts deeper than 40 eV only keep DFT's energies, and are marked so. A level's make-up is Löwdin's, in the free atoms' orbitals.", "dipole_and_polarisability": "ωB97M-V without its VV10 term, in PySCF, with all electrons in x2c-TZVPPall and diffuse functions. The polarisability is the electronic part alone, from the dipole in small static fields."}, "checks_against_measurements": ["On 13 measured peak cross sections of main-group molecules (etchants, CO2 and halides of Si, Ga, Ge and Sn), BEB on Hartree–Fock's levels is off by a mean of 1.54 Å² (20.6%), and it misses the limits that were set beforehand (20% in values, 50% in their differences, and 85% of those with the right sign). Its mean signed error is -9.8%, and its largest is 3.71 Å². Its differences between related molecules are 38% off, and 10 of the 11 that are clearly not zero have the right sign. On those 13, BEB on G₀W₀'s levels is off by 22.7%, and misses the limits too. On 7 more (alcohols, oxides of nitrogen and C2H2), which are too few to judge, the two are off by 12.5% and 20.6%, or 16.1% and 19.5% with a rough value for SiMe4.", "The rates, and the cross sections away from the peak, aren't checked.", "On 240 measured photoelectron bands up to 20 eV, of 50 small closed-shell molecules with no metal (matched in order), G₀W₀ is off by a mean of 0.24 eV (1.6%) and at most 1.0 eV, which passes the limit of 3% that was set beforehand. On 58 measured first bands of closed shells, many with heavy atoms, G₀W₀ is off by a mean of 0.15 eV (1.3%) and at most 0.5 eV, which passes the limit of 3% that was set beforehand. Radicals' aren't checked.", "On 16 measured polarisabilities (of hydrides, halides, three metallocenes and OsO4), ωB97M-V is off by a mean of 0.31 Å³ (3.6%), which passes the limit of 6% that was set beforehand, as do its trends. It had no case like this one, so this counts as unchecked."], "vertical_ionisation_energy_eV": {"ωB97M-V": 9.67, "PBE0-D3(BJ)": 9.33, "r²SCAN-D4": 9.1, "B2GP-PLYP-D3(BJ)": 9.53, "CCSD(T)": 9.74}, "Hartree–Fock_orbitals_[binding_eV,kinetic_eV,electrons]": [[10.7, 31.1, 2, "moved to the ionisation energy"], [10.9, 27.3, 2], [12.5, 46.9, 2], [12.9, 52.6, 2], [14.9, 26.5, 6], [15.1, 28.2, 2], [15.2, 25.0, 4], [15.6, 30.8, 2], [17.7, 37.8, 2], [25.0, 32.6, 4], [25.7, 30.2, 2], [34.4, 71.3, 2], [305.2, 435.9, 6], [558.2, 794.5, 2]], "BEB_cross_section_Å²": {"10 eV": 0.0469, "12 eV": 0.481, "15 eV": 1.54, "20 eV": 4.87, "30 eV": 9.58, "50 eV": 13.4, "70 eV": 14.2, "100 eV": 13.8, "200 eV": 10.9, "500 eV": 6.36, "1000 eV": 3.84}, "its_peak": {"eV": 74, "Å²": 14.2}, "BEB_rate_coefficient_for_Maxwellian_electrons_m³_per_s": {"kT = 2 eV": {"value": 2.8e-16, "with_the_methods'_highest_and_lowest_ionisation_energies": [2.8e-16, 3.5e-16]}, "kT = 3 eV": {"value": 2.5e-15, "with_the_methods'_highest_and_lowest_ionisation_energies": [2.4e-15, 2.8e-15]}, "kT = 5 eV": {"value": 1.7e-14, "with_the_methods'_highest_and_lowest_ionisation_energies": [1.7e-14, 1.8e-14]}, "kT = 10 eV": {"value": 9.5e-14, "with_the_methods'_highest_and_lowest_ionisation_energies": [9.4e-14, 9.8e-14]}}, "on_G₀W₀'s_levels": {"G₀W₀_levels_[binding_eV,kinetic_eV,electrons,make-up]": [[10.0, 41.8, 2, "48% C 2p, 39% O 2p"], [10.4, 31.6, 2, "65% C 2p"], [11.4, 45.7, 4, "62% O 2p, 22% C 2p"], [14.0, 26.4, 4, "59% C 2p, 38% H 1s"], [14.1, 30.6, 4, "50% C 2p, 32% H 1s"], [14.3, 25.1, 4, "58% C 2p, 35% H 1s"], [14.6, 29.6, 2, "45% C 2p, 20% H 1s"], [16.4, 33.9, 2, "42% O 2p, 22% C 2p"], [22.1, 33.5, 4, "52% C 2s, 39% H 1s"], [22.6, 30.4, 2, "50% C 2s, 36% H 1s"], [29.5, 71.5, 2, "74% O 2s"], [279.3, 435.5, 6, "99% C 1s", "DFT's"], [521.8, 793.9, 2, "100% O 1s", "DFT's"]], "BEB_cross_section_Å²": {"12 eV": 0.524, "15 eV": 2.02, "20 eV": 5.76, "30 eV": 10.9, "50 eV": 15.0, "70 eV": 15.7, "100 eV": 15.2, "200 eV": 11.9, "500 eV": 6.91, "1000 eV": 4.16}, "its_peak": {"eV": 72, "Å²": 15.7}, "BEB_rate_coefficient_for_Maxwellian_electrons_m³_per_s": {"kT = 2 eV": 3.2e-16, "kT = 3 eV": 2.9e-15, "kT = 5 eV": 2e-14, "kT = 10 eV": 1.1e-13}, "agreement": "Its first level, at 10.01 eV, is 3% above ωB97M-V's vertical ionisation energy without its spin–orbit shift. Its peak is 10% above that on Hartree–Fock's levels, and its rate at kT = 3 eV is 18% above theirs."}, "in_ωB97M-V": {"dipole_moment_D": 2.13, "mean_polarisability_Å³": 12.3}, "atoms_in_ωB97X-D3(BJ)_Å": "Sn 0.000 0.000 0.000; C 0.709 -0.339 1.979; H 0.233 -1.231 2.415; H 1.799 -0.495 1.977; H 0.481 0.527 2.617; C 0.570 -1.573 -1.317; H 0.088 -2.519 -1.025; H 1.660 -1.719 -1.294; H 0.270 -1.331 -2.347; C -2.064 0.472 -0.088; H -2.679 -0.377 0.244; H -2.344 0.728 -1.120; H -2.277 1.336 0.557; O 0.842 1.668 -0.662; H 1.804 1.640 -0.684", "run_times": ["ωB97X-D3(BJ) relaxations of a neutral species, with its vibrations, and its single points in four functionals and with spin–orbit coupling, and its ions at that structure, its Hartree–Fock orbitals and its dipole in small fields, in PySCF (15 atoms): 333 s on 8 vCPUs (Intel Xeon).", "ωB97X-D3(BJ) single points of a neutral and its cation, with the neutral's Hartree–Fock orbitals and G0W0 levels, in PySCF (15 atoms): 88 s on 4 vCPUs (Intel Xeon)."]}